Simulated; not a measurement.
{"formula": "Ga3O3(PO4)", "space_group": "R3m", "property": "point defect", "of": {"defect": "F on O's site", "site": ["O", "9b", 0.207, 0.793, 0.772]}, "method": {"name": "HSE06 supercell at one k-point, with the atoms held where r²SCAN left them after a search in PBEsol, and corrected for its size", "program": "VASP 6.6.1, with our DFT code for the band gap and the permittivities, and pydefect 0.10.1 for the correction", "known_error": "Twenty donors' levels were 0.13 eV from measured ones on average, but the eight deeper than 0.1 eV were 0.3 off and the worst 1.2."}, "notes": ["Only the nearest neighbours are listed, so longer bonds may be left out.", "The remaining notes are on the crystal's structure and ground state.", "The gap in r²SCAN is typically 20 to 30% too narrow, by our tests."], "caution": "Some of these results are doubtful; see the notes after them.", "structure": {"cell": {"a": 7.904, "c": 6.739}, "sites": [["Ga", "9b", 0.1299, 0.8701, 0], ["P", "3a", 0, 0, 0.5894], ["O", "3a", 0, 0, 0.8238], ["O", "9b", 0.207, 0.793, 0.772], ["O", "9b", 0.2265, 0.7735, 0.1965]], "relaxed_in": "r²SCAN", "starting_structure": "a measured one from the Crystallography Open Database"}, "values": {"host_band_gap_eV": 5.43, "stable_charges": null, "transition_levels": [{"charges": "+1/-1", "above_valence_band_eV": null, "below_conduction_band_eV": null}]}, "ground_state": {"method": "r²SCAN", "program": "our DFT code", "energy_above_hull_meV_per_atom": 0, "magnetic_order": "none"}, "notes_on_the_results": {"notes": ["Charges from +1 to −1 were calculated, in a supercell of 88 atoms whose images lie 10.2 Å apart. There, at one mean-value k-point, away from Γ, VASP relaxed 14 defect structures with PBEsol, and then, with r²SCAN, the best at each charge that the defect held. A relaxation stops, often at its first step in the second functional, once it is predicted to gain under 4 meV more in the first or 8 meV in the second, and that gain is counted. One that runs out of steps may have up to 50 meV left. The size correction (after Kumagai and Oba) uses a static permittivity of 7.6 to 9.4 by axis. Of three sites it is on the one that is lowest at a charge of +1, by 0.34 and 0.72 eV in PBEsol. Its other charges were started only there, and on another site its levels may differ.", "VASP then ran HSE06 on three of the defect's structures and on the perfect cell, with the atoms held. Those are the states that were stable in r²SCAN or might become so, and the hybrid hasn't tested any other charge. The valence-band top is the perfect cell's highest level, moved by r²SCAN's step from its k-point to the true top, and the gap of 5.4 eV is HSE06's by our DFT code.", "As the Fermi level rises through the gap, the defect's charge seems to go from +1 to −1. (+1/−1) isn't settled: at a charge of 0, the study in r²SCAN, with self-interaction taken out, traps its electron, and the hybrid binds it less than that study does, and by under 0.6 eV if at all, on a structure from that study. Whatever that state's energy, the charges +1 and −1 cross 4.99 eV above the valence-band top and 0.44 eV below the conduction-band bottom, so the donor level is at least that deep. The charge of −1 may not be stable at all, since the state at a charge of 0 may lie lower.", "Counting from the valence-band top, the study from r²SCAN's energies, in the same gap, has (+1/0) at 4.86 eV; (0/−1) at 4.86 eV. That study's energy at a charge of 0 isn't plain r²SCAN's, whose self-interaction tends to spread a carrier. The trapped electron's energy is taken from its orbital, as calculated in the same structure without that carrier.", "At a charge of +1, it has 3 Ga at 1.96 to 2.28 Å, where O had 3 Ga at 1.86 to 1.89 Å. At a charge of −1, it has 2 Ga at 1.88 to 2.01 Å, where O had 3 Ga at 1.86 to 1.89 Å (of which 1 Ga is now 2.91 Å away), and lies 1.3 Å off the site, and one O atom has moved 0.8 Å away from the defect's site.", "With self-interaction taken out, the study in r²SCAN traps an electron 0.57 eV from the conduction-band bottom, at a charge of 0. Methods can differ by half an eV or more on such a carrier, even on one structure.", "These further numbers aren't settled. A state at a charge of 0 isn't counted, since a carrier is bound less than in r²SCAN with its self-interaction taken out. If it is counted, then by HSE06's own states, at +1, 0 and −1, (+1/0) lies 0.07 eV inside the conduction band.", "HSE06 often makes so wide a gap too narrow, by a few tenths of an eV or, in the widest, by over 2 eV, so levels may lie further from one edge or both than is given, and one just inside the true gap may be missed."]}, "run_times": {"this_property": ["Our DFT code, r²SCAN single point (11 atoms, 100 k-points): 9 s on 4 vCPUs (AMD EPYC).", "Our DFT code, HSE06 single point with band energies (11 atoms, 54 k-points, bands at 3 k-points): 27 s on 16 vCPUs (AMD EPYC).", "Our DFT code, r²SCAN single point with band energies (11 atoms, 160 k-points, bands at 4 k-points): 14 s on 4 vCPUs (AMD EPYC).", "Our DFT code, r²SCAN DFPT Γ-point phonons, permittivity and Born charges with their ground state (11 atoms, 100 k-points, further k-points of its own for the field's response): 19 s on 16 vCPUs (AMD EPYC).", "pydefect, finite-size charge corrections, 22 runs: 2 to 5 s each on 4 vCPUs, summing to 59 s.", "Its runs, timed or not, include those on the perfect crystal, and the semilocal search for the defect's structures."]}}